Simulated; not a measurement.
{"material": "amorphous SiO₂/largely crystalline HfO₂ with an oxide layer of 75% Ba and 25% Sc", "family": "dipole layers between amorphous silica and largely crystalline hafnia", "design": {"dopant": "Ba", "codopant": "Sc", "share": 25}, "added_cations_1e14_per_cm2": {"Ba": 5.44, "Sc": 1.81}, "method": "Learned potentials made this structure. NEP89 quenched the two films, and PET-MAD relaxed them, and then, with every mass set to 25 u, melted the middle of the stack at 5000 K, held it at 3200 K for 4.5 ps, cooled it to 1400 K in 9 ps and then to 100 K, and relaxed it. r²SCAN at 500 eV (PAW, Γ point, dipole correction) then relaxed it for up to 12 steps, towards 0.12 eV/Å. Atoms tagged 0 stayed where the potentials put them, and those tagged 2 moved as one body. The undoped stacks' and crystalline oxides' values were calculated beforehand in the DFT code, with the same PAW files. A threshold shift is the vacuum step of a blank, which is the same stack with a layer of HfO₂, less this stack's.", "check_against_measurements": "This method missed its check: for six elements, differences between mean shifts were 0.32 V off, where 0.25 was allowed and predicting no change gives 0.44. That supports a large change's direction, and not its size. The other quantities are unchecked. No measured shift was compared for Ba. Measured with Sc alone, in other stacks: −0.05 V for a whole film of its oxide, with fixed charge taken out (Adachi et al., ECS Transactions 11(4), 157, 2007).", "limits": "There is no silicon channel, gate metal or fixed charge, and the layer was put at the interface by hand. The potentials have no explicit long-range electrostatics. PET-MAD's energies favour large dipoles more than r²SCAN's do, so it probably exaggerates differences between layers. The slab's free faces can set its gap. The melt's height is fixed by an assumed volume for each oxide, which the added thickness mostly repeats.", "note": "This is one small glass. Its step scatters from glass to glass by 0.6 to 1.2 V, depending on the layer, so only the mean of many is a prediction. A state's shares are as the DFT code divides it among the atoms, and another division would give other shares.", "zero_of_the_shifts": "The blank only adds HfO₂ to HfO₂, which should shift nothing, yet its vacuum step lies 0.26 ± 0.05 V from that of the stack with no layer, for an unknown cause. So the zero of these shifts is unsure by about that much, and those from the blank were mostly more negative than the measured ones.", "threshold_shift_of_all_cells_V": {"mean": -1.13, "standard_error": 0.088, "cells": 126, "mean_from_the_stack_with_no_layer": -0.873}, "r2SCAN": {"vacuum_step_hafnia_less_silica_eV": -1.306, "slab_gap_eV": 3.34, "highest_filled_state_shares": {"O": 0.92, "Si": 0.03, "Hf": 0.03, "Ba": 0.02, "Sc": 0.0}, "lowest_empty_state_shares": {"O": 0.41, "Si": 0.0, "Hf": 0.59, "Ba": 0.0, "Sc": 0.0}, "threshold_shift_V": -0.313, "largest_force_left_eV_per_angstrom": 0.079, "dopants": {"Ba": {"effective_coordination_number": 5.38, "oxygen_bond_angstrom": 2.687, "share_of_its_oxygens_on_Si": 0.73, "share_of_its_oxygens_on_Hf": 0.38}, "Sc": {"effective_coordination_number": 4.81, "oxygen_bond_angstrom": 2.089, "share_of_its_oxygens_on_Si": 0.4, "share_of_its_oxygens_on_Hf": 0.7}}, "Si_O_Si_bridges": 40, "oxygens_on_one_Si": 16, "O_O_bonds": 0}, "structure_from_the_learned_potentials": {"cell_angstrom": [10.5, 10.5, 30.0], "elements": "O O O O O O Si Si O Si Si O Si Si O O O Si O O O O O Si O Si O O O O O O Si O O Si Si Si O Si O O O O Si O O O Si O O Si Si Si O Si O O O Si O Si O O O Si O O O Si O O O Hf O Hf O O Hf O O O O O Hf Hf O O O O O O Hf O Hf O O O O Hf O O O O O O Hf Hf Hf Hf O O Hf O O O Hf Hf O O O Hf O O O Hf Hf Hf O Hf O O O Hf Hf O O Hf O O O O O Hf Ba O O O O Sc Ba O Sc Ba Ba O O Ba O O Ba", "tags": "01001011010111000000111110000110010111011001010100001110001000111111111121122112221212221211211211112221111212112222212221212222212112111211211111111111111111111", "positions_angstrom": [[6.141, 8.973, 7.675], [3.348, 2.445, 11.292], [9.391, 1.949, 9.435], [10.166, 5.298, 6.629], [0.936, 7.612, 10.11], [6.963, 2.756, 8.787], [8.336, 3.23, 9.638], [6.109, 1.241, 14.844], [1.742, 6.793, 5.857], [4.29, 8.686, 10.878], [8.683, 5.002, 7.235], [8.89, 0.017, 11.556], [9.07, 4.164, 17.006], [6.213, 6.272, 14.311], [5.403, 3.307, 6.83], [3.148, 7.397, 8.034], [1.824, 9.548, 8.358], [3.17, 6.574, 6.629], [3.683, 3.306, 8.807], [4.172, 9.455, 9.424], [5.072, 9.583, 12.01], [0.684, 3.744, 12.816], [1.431, 6.364, 12.383], [3.183, 3.726, 10.378], [7.92, 3.2, 11.157], [0.199, 6.823, 6.379], [8.494, 9.266, 6.951], [4.538, 7.1, 5.9], [6.724, 8.22, 5.38], [4.4, 4.757, 10.96], [0.225, 0.042, 15.7], [7.877, 6.436, 7.014], [0.592, 8.653, 8.945], [1.735, 4.536, 10.521], [10.077, 9.801, 9.428], [9.054, 0.406, 9.94], [1.41, 7.8, 11.63], [5.164, 9.14, 13.665], [7.638, 0.006, 9.189], [8.18, 6.235, 11.918], [6.23, 10.117, 14.407], [3.407, 5.007, 6.881], [8.854, 4.558, 8.808], [0.414, 8.884, 12.281], [5.357, 8.448, 6.318], [8.468, 7.859, 11.854], [4.016, 9.436, 6.66], [6.41, 6.675, 15.907], [8.147, 7.855, 6.169], [7.968, 3.675, 6.549], [6.979, 1.038, 6.842], [7.304, 10.127, 7.663], [10.02, 9.096, 15.406], [5.466, 5.79, 10.286], [6.474, 2.089, 13.532], [4.506, 4.257, 7.796], [0.11, 7.644, 7.781], [5.345, 5.358, 8.71], [9.616, 5.487, 11.598], [3.329, 9.028, 8.108], [9.567, 7.525, 5.401], [6.842, 2.643, 7.177], [10.07, 5.391, 16.769], [9.921, 2.824, 16.69], [6.999, 5.823, 10.852], [9.312, 9.135, 12.417], [2.884, 8.422, 11.616], [8.698, 4.05, 18.582], [4.991, 7.306, 10.515], [0.718, 4.941, 11.808], [3.828, 2.368, 20.144], [7.142, 1.322, 16.105], [10.293, 3.638, 24.619], [1.317, 9.289, 20.01], [10.236, 10.1, 21.016], [10.291, 10.328, 23.093], [5.042, 9.21, 22.806], [10.101, 2.314, 20.694], [4.751, 7.406, 20.444], [5.041, 6.488, 22.607], [5.042, 3.958, 22.797], [6.789, 3.639, 24.616], [3.402, 4.46, 17.521], [8.541, 9.213, 22.8], [4.976, 0.528, 20.253], [6.791, 5.077, 23.087], [10.294, 6.444, 24.558], [10.289, 1.195, 24.57], [1.773, 2.091, 17.051], [1.54, 9.208, 22.802], [1.736, 3.888, 19.642], [8.812, 0.738, 18.449], [1.54, 7.736, 24.19], [3.006, 0.033, 20.97], [1.498, 4.129, 17.123], [8.542, 3.963, 22.804], [5.561, 0.921, 18.406], [0.548, 7.858, 15.641], [10.133, 5.218, 20.976], [8.619, 0.735, 20.445], [5.049, 1.237, 22.609], [8.541, 6.491, 22.604], [3.288, 8.884, 24.62], [5.894, 3.824, 18.357], [2.596, 7.755, 20.354], [8.256, 6.789, 18.445], [4.148, 4.225, 19.254], [1.541, 2.489, 24.195], [8.36, 6.899, 20.503], [5.041, 7.737, 24.193], [1.816, 4.552, 15.335], [5.117, 6.242, 18.917], [10.294, 5.075, 23.087], [3.292, 6.442, 24.562], [1.546, 6.486, 22.604], [10.29, 8.886, 24.617], [3.291, 10.322, 23.092], [0.126, 0.995, 17.422], [6.791, 6.445, 24.561], [6.792, 8.886, 24.619], [8.542, 1.243, 22.609], [1.782, 2.07, 20.574], [1.543, 3.956, 22.8], [1.374, 6.158, 18.265], [3.293, 3.636, 24.617], [3.292, 5.074, 23.087], [8.54, 7.741, 24.189], [5.043, 2.491, 24.191], [3.294, 1.194, 24.562], [8.675, 3.75, 20.506], [1.537, 1.236, 22.612], [6.731, 7.844, 20.711], [9.01, 8.739, 16.641], [6.792, 10.329, 23.094], [10.25, 7.348, 17.662], [10.37, 7.595, 19.942], [4.994, 5.267, 14.168], [8.542, 2.49, 24.196], [6.82, 10.445, 20.99], [7.264, 5.181, 20.904], [6.796, 1.196, 24.569], [7.368, 2.314, 20.148], [7.62, 5.828, 13.431], [1.47, 5.973, 20.247], [3.304, 0.084, 16.722], [4.596, 1.533, 15.308], [1.306, 0.788, 19.182], [7.649, 4.213, 16.295], [3.434, 5.4, 20.885], [6.987, 2.221, 17.92], [6.705, 9.192, 17.247], [5.833, 7.674, 13.539], [6.644, 5.572, 17.591], [8.797, 3.192, 13.688], [2.873, 6.753, 15.026], [3.82, 9.134, 14.515], [0.866, 9.13, 18.08], [3.384, 3.249, 13.828], [4.727, 9.168, 19.475], [9.151, 9.281, 14.018], [5.782, 1.607, 11.117]]}, "structure_after_r2SCAN": {"cell_angstrom": [10.5, 10.5, 30.0], "elements": "O O O O O O Si Si O Si Si O Si Si O O O Si O O O O O Si O Si O O O O O O Si O O Si Si Si O Si O O O O Si O O O Si O O Si Si Si O Si O O O Si O Si O O O Si O O O Si O O O Hf O Hf O O Hf O O O O O Hf Hf O O O O O O Hf O Hf O O O O Hf O O O O O O Hf Hf Hf Hf O O Hf O O O Hf Hf O O O Hf O O O Hf Hf Hf O Hf O O O Hf Hf O O Hf O O O O O Hf Ba O O O O Sc Ba O Sc Ba Ba O O Ba O O Ba", "tags": "01001011010111000000111110000110010111011001010100001110001000111111111121122112221212221211211211112221111212112222212221212222212112111211211111111111111111111", "positions_angstrom": [[6.141, 8.973, 7.675], [3.261, 2.448, 11.262], [9.391, 1.949, 9.435], [10.166, 5.298, 6.629], [0.97, 7.612, 10.09], [6.963, 2.756, 8.787], [8.339, 3.231, 9.629], [6.135, 1.286, 14.645], [1.742, 6.793, 5.857], [4.275, 8.684, 10.871], [8.683, 5.002, 7.235], [8.884, 0.056, 11.522], [9.046, 4.368, 16.726], [6.257, 6.326, 14.189], [5.403, 3.307, 6.83], [3.148, 7.397, 8.034], [1.824, 9.548, 8.358], [3.17, 6.574, 6.629], [3.683, 3.306, 8.807], [4.172, 9.455, 9.424], [5.069, 9.631, 11.942], [0.627, 3.727, 12.69], [1.413, 6.364, 12.349], [3.147, 3.738, 10.36], [7.899, 3.232, 11.131], [0.199, 6.823, 6.379], [8.494, 9.266, 6.951], [4.538, 7.1, 5.9], [6.724, 8.22, 5.38], [4.394, 4.732, 10.954], [0.272, 0.222, 15.375], [7.877, 6.436, 7.014], [0.592, 8.653, 8.945], [1.727, 4.588, 10.447], [10.077, 9.801, 9.428], [9.057, 0.416, 9.922], [1.404, 7.806, 11.618], [5.224, 9.175, 13.569], [7.638, 0.006, 9.189], [8.191, 6.266, 11.825], [6.308, 10.156, 14.267], [3.407, 5.007, 6.881], [8.854, 4.558, 8.808], [0.396, 8.896, 12.239], [5.357, 8.448, 6.318], [8.469, 7.89, 11.717], [4.016, 9.436, 6.66], [6.47, 6.834, 15.742], [8.147, 7.855, 6.169], [7.968, 3.675, 6.549], [6.979, 1.038, 6.842], [7.304, 10.127, 7.663], [10.04, 9.273, 15.209], [5.446, 5.784, 10.284], [6.382, 2.116, 13.303], [4.506, 4.257, 7.796], [0.11, 7.644, 7.781], [5.345, 5.358, 8.71], [9.618, 5.532, 11.482], [3.329, 9.028, 8.108], [9.567, 7.525, 5.401], [6.842, 2.643, 7.177], [10.055, 5.586, 16.531], [9.921, 3.029, 16.489], [6.988, 5.844, 10.796], [9.289, 9.153, 12.321], [2.878, 8.439, 11.646], [8.581, 4.32, 18.283], [4.934, 7.287, 10.512], [0.693, 4.957, 11.731], [3.792, 2.554, 19.807], [7.261, 1.47, 15.806], [10.257, 3.861, 24.294], [1.317, 9.505, 19.739], [10.198, 10.314, 20.701], [10.256, 10.551, 22.768], [5.006, 9.433, 22.481], [10.063, 2.549, 20.396], [4.72, 7.592, 20.135], [5.005, 6.711, 22.282], [5.006, 4.181, 22.472], [6.754, 3.862, 24.291], [3.375, 4.636, 17.184], [8.506, 9.436, 22.475], [4.96, 0.731, 19.933], [6.756, 5.3, 22.762], [10.258, 6.667, 24.233], [10.254, 1.418, 24.245], [1.771, 2.242, 16.724], [1.505, 9.431, 22.476], [1.704, 4.092, 19.318], [8.795, 0.986, 18.149], [1.505, 7.959, 23.865], [2.968, 0.237, 20.65], [1.454, 4.278, 16.84], [8.507, 4.186, 22.479], [5.585, 1.095, 18.111], [0.531, 8.005, 15.411], [10.096, 5.441, 20.652], [8.6, 0.966, 20.125], [5.013, 1.46, 22.284], [8.506, 6.713, 22.279], [3.253, 9.107, 24.296], [5.854, 3.974, 18.063], [2.594, 7.952, 20.063], [8.259, 7.013, 18.173], [4.114, 4.411, 18.915], [1.506, 2.712, 23.87], [8.342, 7.136, 20.204], [5.005, 7.96, 23.868], [1.748, 4.691, 15.059], [5.1, 6.415, 18.621], [10.258, 5.298, 22.762], [3.256, 6.664, 24.237], [1.51, 6.708, 22.279], [10.254, 9.108, 24.292], [3.256, 10.545, 22.767], [0.124, 1.168, 17.114], [6.755, 6.668, 24.236], [6.756, 9.109, 24.294], [8.507, 1.466, 22.284], [1.742, 2.289, 20.265], [1.508, 4.179, 22.475], [1.407, 6.368, 17.972], [3.257, 3.858, 24.292], [3.257, 5.297, 22.762], [8.505, 7.963, 23.864], [5.007, 2.714, 23.866], [3.258, 1.416, 24.237], [8.626, 3.974, 20.208], [1.502, 1.459, 22.287], [6.7, 8.059, 20.395], [9.092, 9.04, 16.52], [6.756, 10.551, 22.769], [10.269, 7.536, 17.41], [10.384, 7.806, 19.649], [5.049, 5.308, 14.091], [8.506, 2.713, 23.871], [6.802, 10.664, 20.668], [7.22, 5.411, 20.592], [6.76, 1.419, 24.244], [7.34, 2.538, 19.851], [7.666, 5.884, 13.345], [1.454, 6.178, 19.941], [3.29, 0.123, 16.588], [4.659, 1.545, 15.21], [1.243, 1.01, 18.892], [7.636, 4.354, 15.996], [3.411, 5.587, 20.574], [6.993, 2.398, 17.602], [6.714, 9.326, 17.023], [5.845, 7.701, 13.376], [6.677, 5.714, 17.401], [8.772, 3.131, 13.564], [2.922, 6.836, 14.855], [3.916, 9.181, 14.473], [0.971, 9.315, 17.804], [3.407, 3.263, 13.779], [4.69, 9.362, 19.164], [9.064, 9.336, 13.901], [5.683, 1.636, 10.964]]}, "run_times": ["melt and quench of 2 cells with the learned potential PET-MAD, 64 runs (161 atoms): 2,143 to 4,355 s each on 4 vCPUs (AMD EPYC, Intel Xeon).", "r²SCAN relaxation, 127 runs (161 atoms): 105 to 1,159 s each on 16 vCPUs (AMD EPYC, Intel Xeon).", "HSE06 single point, 4 runs (161 atoms): 403 to 1,160 s each on 16 vCPUs (AMD EPYC, Intel Xeon)."]}